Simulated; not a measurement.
{"formula": "In3AsSe6", "space_group": "P-1", "property": "point defect", "of": {"defect": "As on In's site", "site": ["In", "2i", 0.347, 0.6409, 0.6429]}, "method": {"name": "DD-RSH-CAM supercell at one k-point, with the atoms held where r²SCAN+rVV10 left them after a search in PBEsol, and corrected for its size", "program": "VASP 6.6.1, with our DFT code for the band gap and the permittivities, and pydefect 0.10.1 for the correction", "known_error": "This sort of defect wasn't checked systematically, but donors' levels deeper than 0.1 eV were 0.4 eV from measured ones on average, and anion vacancies' 0.2 eV."}, "notes": ["Charges from +2 to −2 were calculated, in a supercell of 60 atoms whose images lie 12.1 Å apart. There, at one mean-value k-point, away from Γ, VASP relaxed 20 defect structures with PBEsol, and then, with r²SCAN+rVV10, the best at each charge that the defect held. A relaxation stops, often at its first step in the second functional, once it is predicted to gain under 4 meV more in the first or 8 meV in the second, and that gain is counted. One that runs out of steps may have up to 50 meV left. The size correction (after Kumagai and Oba) uses a static permittivity of 13.2 to 18.9 by axis. Of three sites it is on the one that is lowest at a charge of +2, by 0.08 and 0.10 eV in PBEsol. Its other charges were started only there, and on another site its levels may differ.", "Only the nearest neighbours are listed, so longer bonds may be left out."], "caution": "The crystal's structure or ground state is in some doubt; see the notes after the results.", "structure": {"cell": {"a": 4.043, "b": 11.41, "c": 12.851, "alpha": 108.5, "beta": 92.4, "gamma": 102.27}, "sites": [["In", "2i", 0.0411, 0.1721, 0.1185], ["In", "2i", 0.2369, 0.6769, 0.2775], ["In", "2i", 0.347, 0.6409, 0.6429], ["As", "2i", 0.1261, 0.0899, 0.7663], ["Se", "2i", 0.0459, 0.192, 0.3383], ["Se", "2i", 0.2651, 0.5461, 0.4054], ["Se", "2i", 0.2572, 0.9506, 0.0939], ["Se", "2i", 0.2898, 0.3358, 0.8579], ["Se", "2i", 0.2704, 0.9144, 0.3806], ["Se", "2i", 0.3694, 0.6657, 0.8599]], "relaxed_in": "r²SCAN+rVV10", "starting_structure": "a calculated one from the Alexandria database"}, "values": {"host_band_gap_eV": 1.59, "stable_charges": [0], "transition_levels": []}, "ground_state": {"method": "r²SCAN+rVV10", "program": "our DFT code", "energy_above_hull_meV_per_atom": 35, "magnetic_order": "none"}, "notes_on_the_results": {"notes": ["VASP then ran DD-RSH-CAM on two of the defect's structures and on the perfect cell, with the atoms held. Those are the states that were stable in r²SCAN or might become so, and the hybrid hasn't tested any other charge. The valence-band top is the perfect cell's highest level, moved by r²SCAN's step from its k-point to the true top, and the gap of 1.6 eV is DD-RSH-CAM's by our DFT code. DD-RSH-CAM's share of exact exchange falls from 100% at short range to 12% at long range, which is the inverse of the crystal's electronic permittivity, and is half way between at 0.4 Å.", "The defect is neutral at every Fermi level, with no level found in the gap. No positive state was found to be stable in the gap. No negative state was found to be stable in the gap (though the crossing (0/−1) lies only 0.34 eV inside the conduction band).", "Counting from the valence-band top, the study from r²SCAN+rVV10's energies, in HSE06's gap of 1.4 eV, has no level in the gap.", "At a charge of 0, it has 6 Se at 2.54 to 2.98 Å, where In had 6 Se at 2.69 to 2.87 Å.", "The remaining notes are on the crystal's structure and ground state.", "The crystal's relaxation moved far from the starting structure.", "The crystal's strongest bonds, judged by their lengths, formed layers before its relaxation, and now form a three-dimensional network.", "At its size, the gap in r²SCAN+rVV10 is typically 20 to 40% too narrow, by our tests, and can be under half the real one."]}, "run_times": {"this_property": ["Our DFT code, r²SCAN DFPT permittivity and Born charges with their ground state (20 atoms, 32 k-points, further k-points of its own for the field's response): 2.3 min on 16 vCPUs (AMD EPYC).", "Our DFT code, RPA@r²SCAN dielectric matrix at one q-point with its ground state (20 atoms, 2 k-points, 2,276 empty bands, 100 eV screening cutoff): 2.1 min on 16 vCPUs (AMD EPYC).", "Our DFT code, DD-RSH-CAM single point (20 atoms, 24 k-points): 12 min on 32 vCPUs (Intel Xeon).", "Our DFT code, DD-RSH-CAM's screened stand-in single point with band energies (20 atoms, 24 k-points, bands at 6 k-points): 6.3 min on 32 vCPUs (AMD EPYC).", "Our DFT code, r²SCAN single point, 2 runs (20 atoms): 23 s (20 k-points) and 40 s (90 k-points) on 4 vCPUs.", "Our DFT code, r²SCAN single point with band energies, 3 runs (20 atoms, 20 k-points): from 16 s (bands at 30 k-points) to 25 s (bands at 75 k-points) on 16 vCPUs, summing to 66 s.", "Our DFT code, r²SCAN single point with band energies, 2 runs (20 atoms): 33 s (48 k-points, bands at 4 k-points) and 1.9 min (20 k-points, bands at 61 k-points) on 4 vCPUs.", "Our DFT code, HSE06 single point with band energies (20 atoms, 24 k-points, bands at 6 k-points): 3.7 min on 32 vCPUs (AMD EPYC).", "Our DFT code, r²SCAN DFPT Γ-point phonons, permittivity and Born charges with their ground state (20 atoms, 32 k-points, further k-points of its own for the field's response): 5.3 min on 16 vCPUs (Intel Xeon).", "pydefect, finite-size charge corrections, 18 runs: 2 to 3 s each on 4 vCPUs, summing to 49 s.", "Its runs, timed or not, include those on the perfect crystal, and the semilocal search for the defect's structures."]}}